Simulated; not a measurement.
{"formula": "K2LaIO6", "space_group": "Fm-3m", "property": "refractive index and optical absorption", "method": {"name": "r²SCAN by independent particles, moved to HSE06's gap, without excitons, local fields, phonons or spin–orbit coupling", "program": "dft", "known_error": "In our tests on 54 crystals with direct gaps over 1.2 eV, it missed the refractive index measured below the gap by 3% on average, while Abbe numbers were about a quarter too high, and absorption near the edge was often only half the measured."}, "notes": ["If p, d or f levels of I form a band edge, spin–orbit coupling mixes them, which can brighten a weak or forbidden transition, though not one that parity forbids. r²SCAN misplaces the f levels of La, so the transitions from or to them are unreliable.", "The remaining notes are on the crystal's structure and ground state.", "The gap in r²SCAN is typically 20 to 30% too narrow, by our tests."], "values": {"refractive_index_at_long_wavelengths": 1.81, "electronic_permittivity": 3.28, "refractive_index_at_589_nm": 1.84, "abbe_number": 44, "onset_of_direct_absorption_at_1_per_μm_eV": 5.24, "onset_above_band_gap_eV": 0.9, "onset_of_direct_absorption_at_10_per_μm_eV": 5.88, "direct_absorption_at_589_nm_per_μm": 0, "efficiency_of_an_ideal_solar_cell_0.5_μm_thick_by_direct_absorption_percent": 0.0}, "structure": {"cell": {"a": 8.495}, "sites": [["K", "8c", 0.25, 0.25, 0.25], ["La", "4a", 0, 0, 0], ["I", "4b", 0.5, 0.5, 0.5], ["O", "24e", 0.2783, 0, 0]], "relaxed_in": "r²SCAN", "starting_structure": "a calculated one from the Alexandria database"}, "ground_state": {"method": "r²SCAN", "program": "dft", "energy_above_hull_meV_per_atom": 0, "magnetic_order": "none"}, "notes_on_the_results": {"notes": ["Every transition is moved up by 1.12 eV, which makes the least direct gap 4.36 eV, as in HSE06. The band gap in HSE06 is 4.34 eV, and without phonons nothing is absorbed between the two.", "The transition across r²SCAN's least direct gap, at X, is forbidden or nearly so: its Kane energy 2|p|²/m is under 0.01 eV. The first transition at that point whose mean Kane energy is 1 eV or more lies 1.30 eV higher.", "Direct absorption that is under 1 per μm, but can still matter in a thick piece, begins at the least direct gap of 4.36 eV.", "Up to 11 eV, the mean ε₂, smoothed by 0.1 eV, has peaks of 2.4 at 6.4 eV, 1.4 at 7.0 eV and 3.9 at 9.3 eV.", "The onsets share the error of HSE06's gap. In our tests on crystals other than halides to which it gave 4 to 6 eV, HSE06 missed 14 measured band gaps by 0.4 eV on average, nearly always too narrow, and 28 edges of absorption by as much, either way."]}, "run_times": {"this_property": ["HSE06 single point with band energies (10 atoms, 3×3×3 k-mesh, bands at 3 k-points): 10 s on 16 vCPUs (AMD EPYC).", "r²SCAN single point with independent-particle optics (10 atoms, 5×5×5 k-mesh, 86 bands, k·p interpolation between the k-points): 21 s on 4 vCPUs (Intel Xeon).", "r²SCAN single point with independent-particle optics (10 atoms, 5×5×5 k-mesh, 1 k-point for the optics, 29 empty bands): 6 s on 4 vCPUs (Intel Xeon).", "Together these used 4.5 vCPU-minutes."]}}